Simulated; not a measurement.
{"material": "amorphous SiO₂/largely crystalline HfO₂ with an oxide layer of 75% Sr and 25% Lu", "family": "dipole layers between amorphous silica and largely crystalline hafnia", "design": {"dopant": "Sr", "codopant": "Lu", "share": 25}, "added_cations_1e14_per_cm2": {"Lu": 1.81, "Sr": 5.44}, "method": "Learned potentials made this structure. NEP89 quenched the two films, and PET-MAD relaxed them, and then, with every mass set to 25 u, melted the middle of the stack at 5000 K, held it at 3200 K for 4.5 ps, cooled it to 1400 K in 9 ps and then to 100 K, and relaxed it. r²SCAN at 500 eV (PAW, Γ point, dipole correction) then relaxed it for up to 12 steps, towards 0.12 eV/Å. Atoms tagged 0 stayed where the potentials put them, and those tagged 2 moved as one body. The undoped stacks' and crystalline oxides' values were calculated beforehand in the DFT code, with the same PAW files. A threshold shift is the vacuum step of a blank, which is the same stack with a layer of HfO₂, less this stack's.", "check_against_measurements": "This method missed its check: for six elements, differences between mean shifts were 0.32 V off, where 0.25 was allowed and predicting no change gives 0.44. That supports a large change's direction, and not its size. The other quantities are unchecked. No measured shift was compared for Lu. Measured with Sr alone, in other stacks: the most negative of five caps of unknown dose (Kirsch et al., Applied Physics Letters, 2008), whose shifts were 0.25 to 0.6 V in size (Sivasubramani et al., VLSI Symposium 2007).", "limits": "There is no silicon channel, gate metal or fixed charge, and the layer was put at the interface by hand. The potentials have no explicit long-range electrostatics. PET-MAD's energies favour large dipoles more than r²SCAN's do, so it probably exaggerates differences between layers. The slab's free faces can set its gap. The melt's height is fixed by an assumed volume for each oxide, which the added thickness mostly repeats.", "note": "This is one small glass. Its step scatters from glass to glass by 0.6 to 1.2 V, depending on the layer, so only the mean of many is a prediction. A state's shares are as the DFT code divides it among the atoms, and another division would give other shares.", "zero_of_the_shifts": "The blank only adds HfO₂ to HfO₂, which should shift nothing, yet its vacuum step lies 0.26 ± 0.05 V from that of the stack with no layer, for an unknown cause. So the zero of these shifts is unsure by about that much, and those from the blank were mostly more negative than the measured ones.", "threshold_shift_of_all_cells_V": {"mean": -1.041, "standard_error": 0.085, "cells": 128, "mean_from_the_stack_with_no_layer": -0.776}, "r2SCAN": {"vacuum_step_hafnia_less_silica_eV": 0.119, "slab_gap_eV": 3.769, "highest_filled_state_shares": {"O": 0.95, "Si": 0.0, "Hf": 0.05, "Sr": 0.0, "Lu": 0.0}, "lowest_empty_state_shares": {"O": 0.69, "Si": 0.17, "Hf": 0.04, "Sr": 0.08, "Lu": 0.02}, "threshold_shift_V": -1.488, "largest_force_left_eV_per_angstrom": 0.049, "dopants": {"Lu": {"effective_coordination_number": 4.43, "oxygen_bond_angstrom": 2.125, "share_of_its_oxygens_on_Si": 0.44, "share_of_its_oxygens_on_Hf": 0.67}, "Sr": {"effective_coordination_number": 5.15, "oxygen_bond_angstrom": 2.518, "share_of_its_oxygens_on_Si": 0.52, "share_of_its_oxygens_on_Hf": 0.68}}, "Si_O_Si_bridges": 41, "oxygens_on_one_Si": 14, "O_O_bonds": 0}, "structure_from_the_learned_potentials": {"cell_angstrom": [10.5, 10.5, 29.0], "elements": "O O Si O O O O Si Si O O Si O O O Si O O Si Si Si O O Si O O O Si O O Si Si O O O O O Si Si O O O Si Si O O Si O O Si O O O O O O O O O Si O Si Si O O O O Si Si O O Si Hf O O O Hf Hf O O O Hf O Hf O Hf Hf O O Hf Hf O O O O Hf O O O O Hf Hf O Hf Hf O O O O O O O O O Hf Hf Hf Hf O O O O O Hf O O Hf O O O O Hf O O O Hf Hf O O O Hf O O O Sr O Lu Sr O O Sr O Lu O Sr O Sr O O O Sr", "tags": "10001011101011000110110111110011001110110101000100010101111001010000100011221212111121222222212221121212211211221112122212211111111212221122122111111111111111111", "positions_angstrom": [[7.993, 0.772, 14.647], [0.514, 7.755, 7.941], [7.578, 5.099, 5.979], [5.448, 2.96, 7.333], [9.688, 10.195, 10.954], [6.96, 9.418, 5.762], [0.022, 7.825, 11.682], [7.133, 2.11, 14.336], [3.258, 0.182, 9.438], [1.35, 4.02, 5.395], [5.789, 2.232, 15.268], [0.034, 3.964, 6.379], [0.283, 2.019, 10.524], [8.454, 8.901, 20.204], [3.249, 5.728, 5.625], [6.077, 6.374, 8.233], [7.47, 6.648, 5.405], [10.001, 6.094, 9.81], [9.505, 1.097, 10.176], [3.808, 7.034, 6.389], [6.798, 2.346, 11.3], [4.648, 3.984, 9.448], [5.039, 7.69, 5.56], [4.458, 8.804, 14.662], [1.358, 5.664, 11.814], [7.048, 9.67, 10.454], [8.287, 2.024, 10.771], [5.307, 4.88, 10.564], [6.71, 7.757, 7.666], [0.316, 5.029, 7.571], [6.106, 0.075, 9.616], [1.733, 2.14, 11.21], [4.504, 6.445, 7.763], [2.979, 3.756, 7.466], [4.132, 7.246, 15.046], [2.542, 0.748, 10.786], [8.033, 3.427, 14.414], [4.164, 3.02, 8.29], [10.316, 6.224, 11.397], [6.042, 9.056, 14.517], [4.05, 3.232, 5.142], [2.023, 5.967, 9.335], [5.555, 2.891, 5.727], [9.502, 9.069, 12.082], [9.461, 0.794, 8.573], [3.743, 1.508, 8.699], [9.966, 0.881, 7.044], [4.605, 9.836, 9.768], [0.534, 10.145, 6.731], [2.902, 4.169, 5.875], [2.411, 9.718, 8.47], [6.073, 6.171, 9.872], [6.595, 4.036, 5.215], [5.8, 1.553, 10.326], [0.008, 2.388, 6.767], [5.984, 5.436, 16.089], [6.399, 3.964, 11.337], [3.893, 4.724, 14.835], [10.004, 9.536, 13.547], [0.559, 6.25, 8.582], [9.084, 4.483, 5.814], [5.027, 5.909, 14.818], [1.488, 8.949, 7.385], [2.308, 3.53, 10.518], [8.576, 0.774, 6.234], [6.12, 1.372, 5.552], [6.996, 5.216, 7.514], [7.029, 0.372, 6.488], [2.438, 5.133, 10.676], [2.605, 8.134, 6.499], [6.599, 0.377, 8.112], [6.583, 7.89, 6.042], [4.536, 3.456, 16.295], [8.42, 6.81, 17.787], [6.58, 5.554, 23.85], [1.661, 0.306, 22.044], [7.18, 2.191, 18.662], [2.772, 9.053, 22.325], [5.728, 3.615, 18.016], [9.437, 3.805, 21.845], [3.951, 5.51, 11.276], [4.188, 3.726, 19.717], [0.487, 5.919, 15.757], [9.642, 3.906, 19.767], [4.137, 2.056, 23.814], [2.316, 9.276, 17.225], [0.185, 0.303, 23.431], [4.191, 0.307, 21.85], [9.386, 2.056, 23.805], [2.774, 2.056, 22.334], [8.022, 5.554, 22.322], [9.384, 5.559, 23.801], [6.581, 9.049, 23.85], [0.489, 2.689, 18.981], [1.328, 2.054, 23.858], [5.436, 0.301, 23.434], [4.188, 3.803, 21.85], [2.911, 9.127, 20.25], [9.076, 9.311, 16.151], [6.907, 3.802, 22.043], [6.995, 5.441, 18.074], [5.435, 7.301, 23.428], [3.215, 7.662, 17.998], [5.435, 3.802, 23.435], [8.023, 2.053, 22.327], [8.072, 5.546, 20.112], [5.532, 1.811, 19.732], [1.658, 3.804, 22.044], [0.236, 7.951, 18.338], [8.492, 7.152, 14.942], [9.435, 7.303, 21.838], [6.908, 0.303, 22.04], [5.506, 5.991, 19.175], [0.805, 0.225, 17.466], [8.064, 9.103, 14.477], [0.183, 3.804, 23.433], [9.326, 7.218, 19.663], [2.772, 5.556, 22.328], [1.327, 5.557, 23.852], [9.439, 0.308, 21.843], [3.242, 0.513, 18.031], [4.186, 7.302, 21.844], [6.58, 2.05, 23.854], [4.224, 0.232, 19.765], [0.149, 5.576, 19.735], [8.354, 2.186, 20.227], [1.792, 2.041, 17.561], [8.241, 0.921, 17.71], [3.025, 2.157, 20.199], [3.153, 5.46, 20.163], [8.053, 8.449, 12.473], [0.183, 7.304, 23.425], [1.169, 8.514, 15.835], [1.654, 7.304, 22.033], [4.138, 9.052, 23.8], [8.022, 9.053, 22.32], [9.958, 7.486, 16.454], [5.372, 9.147, 19.414], [6.906, 7.303, 22.032], [1.329, 9.051, 23.85], [4.278, 7.533, 19.701], [9.387, 9.055, 23.795], [4.136, 5.557, 23.805], [8.301, 3.856, 18.152], [1.763, 5.76, 18.062], [3.664, 9.737, 15.703], [9.602, 0.878, 16.179], [5.751, 8.184, 11.708], [3.037, 2.298, 15.776], [1.884, 2.272, 12.785], [1.632, 7.869, 13.685], [9.299, 5.485, 12.336], [7.929, 5.452, 13.877], [3.8, 9.082, 13.195], [3.795, 1.12, 13.797], [3.16, 3.724, 17.9], [9.928, 0.17, 19.532], [6.477, 1.867, 12.822], [5.924, 6.059, 13.482], [0.43, 2.526, 16.185], [1.269, 3.927, 14.519]]}, "structure_after_r2SCAN": {"cell_angstrom": [10.5, 10.5, 29.0], "elements": "O O Si O O O O Si Si O O Si O O O Si O O Si Si Si O O Si O O O Si O O Si Si O O O O O Si Si O O O Si Si O O Si O O Si O O O O O O O O O Si O Si Si O O O O Si Si O O Si Hf O O O Hf Hf O O O Hf O Hf O Hf Hf O O Hf Hf O O O O Hf O O O O Hf Hf O Hf Hf O O O O O O O O O Hf Hf Hf Hf O O O O O Hf O O Hf O O O O Hf O O O Hf Hf O O O Hf O O O Sr O Lu Sr O O Sr O Lu O Sr O Sr O O O Sr", "tags": "10001011101011000110110111110011001110110101000100010101111001010000100011221212111121222222212221121212211211221112122212211111111212221122122111111111111111111", "positions_angstrom": [[8.178, 0.816, 14.636], [0.514, 7.755, 7.941], [7.578, 5.099, 5.979], [5.448, 2.96, 7.333], [9.748, 10.215, 10.941], [6.96, 9.418, 5.762], [0.111, 7.841, 11.661], [7.281, 2.129, 14.336], [3.267, 0.178, 9.441], [1.35, 4.02, 5.395], [5.97, 2.244, 15.307], [0.034, 3.964, 6.379], [0.306, 2.043, 10.545], [8.698, 8.998, 20.215], [3.249, 5.728, 5.625], [6.077, 6.374, 8.233], [7.47, 6.648, 5.405], [10.008, 6.101, 9.808], [9.536, 1.114, 10.179], [3.808, 7.034, 6.389], [6.826, 2.339, 11.307], [4.671, 3.988, 9.431], [5.039, 7.69, 5.56], [4.626, 8.843, 14.73], [1.359, 5.629, 11.794], [7.087, 9.662, 10.43], [8.305, 2.04, 10.732], [5.316, 4.874, 10.565], [6.71, 7.757, 7.666], [0.316, 5.029, 7.571], [6.119, 0.065, 9.626], [1.767, 2.142, 11.227], [4.504, 6.445, 7.763], [2.979, 3.756, 7.466], [4.311, 7.281, 15.115], [2.537, 0.735, 10.778], [8.173, 3.452, 14.381], [4.164, 3.02, 8.29], [10.339, 6.248, 11.398], [6.212, 9.084, 14.564], [4.05, 3.232, 5.142], [2.03, 5.96, 9.318], [5.555, 2.891, 5.727], [9.627, 9.103, 12.092], [9.461, 0.794, 8.573], [3.743, 1.508, 8.699], [9.966, 0.881, 7.044], [4.617, 9.834, 9.752], [0.534, 10.145, 6.731], [2.902, 4.169, 5.875], [2.411, 9.718, 8.47], [6.082, 6.164, 9.863], [6.595, 4.036, 5.215], [5.814, 1.531, 10.355], [0.008, 2.388, 6.767], [6.244, 5.486, 16.027], [6.393, 3.944, 11.332], [4.103, 4.753, 14.84], [10.187, 9.569, 13.533], [0.559, 6.25, 8.582], [9.084, 4.483, 5.814], [5.206, 5.96, 14.828], [1.488, 8.949, 7.385], [2.344, 3.514, 10.494], [8.576, 0.774, 6.234], [6.12, 1.372, 5.552], [6.996, 5.216, 7.514], [7.029, 0.372, 6.488], [2.442, 5.118, 10.661], [2.605, 8.134, 6.499], [6.599, 0.377, 8.112], [6.583, 7.89, 6.042], [4.766, 3.524, 16.325], [8.672, 6.907, 17.791], [6.822, 5.654, 23.87], [1.902, 0.406, 22.064], [7.416, 2.296, 18.667], [3.014, 9.153, 22.346], [5.968, 3.743, 18.035], [9.679, 3.905, 21.866], [3.952, 5.501, 11.259], [4.416, 3.805, 19.743], [0.745, 6.075, 15.685], [9.872, 4.003, 19.793], [4.379, 2.156, 23.835], [2.494, 9.356, 17.311], [0.427, 0.403, 23.452], [4.432, 0.407, 21.87], [9.628, 2.156, 23.826], [3.016, 2.156, 22.355], [8.263, 5.654, 22.343], [9.626, 5.659, 23.822], [6.823, 9.149, 23.871], [0.732, 2.822, 19.006], [1.57, 2.154, 23.878], [5.678, 0.401, 23.455], [4.43, 3.903, 21.871], [3.121, 9.238, 20.254], [9.28, 9.4, 16.161], [7.149, 3.902, 22.064], [7.256, 5.545, 18.132], [5.677, 7.401, 23.449], [3.423, 7.732, 18.023], [5.677, 3.902, 23.456], [8.265, 2.153, 22.348], [8.289, 5.648, 20.108], [5.76, 1.91, 19.729], [1.9, 3.904, 22.065], [0.496, 8.066, 18.348], [8.712, 7.227, 14.971], [9.677, 7.403, 21.859], [7.15, 0.403, 22.061], [5.747, 6.144, 19.163], [0.994, 0.338, 17.503], [8.231, 9.16, 14.515], [0.425, 3.904, 23.454], [9.568, 7.324, 19.676], [3.013, 5.656, 22.349], [1.569, 5.657, 23.872], [9.681, 0.408, 21.864], [3.448, 0.596, 18.055], [4.428, 7.402, 21.865], [6.822, 2.15, 23.875], [4.451, 0.328, 19.788], [0.367, 5.68, 19.75], [8.585, 2.28, 20.232], [2.017, 2.126, 17.594], [8.462, 1.037, 17.697], [3.254, 2.253, 20.21], [3.397, 5.553, 20.174], [8.168, 8.537, 12.506], [0.424, 7.404, 23.446], [1.375, 8.681, 15.847], [1.896, 7.404, 22.054], [4.38, 9.152, 23.821], [8.263, 9.153, 22.341], [10.188, 7.602, 16.472], [5.588, 9.252, 19.428], [7.147, 7.403, 22.053], [1.571, 9.151, 23.871], [4.496, 7.638, 19.721], [9.629, 9.155, 23.816], [4.378, 5.657, 23.826], [8.55, 3.947, 18.167], [1.996, 5.832, 18.098], [3.868, 9.797, 15.771], [9.831, 0.968, 16.168], [5.874, 8.197, 11.789], [3.257, 2.373, 15.808], [1.978, 2.289, 12.794], [1.751, 7.895, 13.74], [9.286, 5.558, 12.329], [8.043, 5.513, 13.985], [3.955, 9.102, 13.26], [3.922, 1.141, 13.868], [3.398, 3.808, 17.911], [10.127, 0.287, 19.56], [6.578, 1.862, 12.841], [6.057, 6.127, 13.457], [0.658, 2.632, 16.207], [1.51, 4.016, 14.552]]}, "run_times": ["melt and quench of 2 cells with the learned potential PET-MAD, 64 runs (161 atoms): 2,335 to 5,266 s each on 4 vCPUs (AMD EPYC, Intel Xeon).", "r²SCAN relaxation, 128 runs (161 atoms): 110 to 1,275 s each on 16 vCPUs (AMD EPYC, Intel Xeon).", "HSE06 single point, 4 runs (161 atoms): 382 to 676 s each on 16 vCPUs (AMD EPYC)."]}